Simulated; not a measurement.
{"formula": "Au5Sn", "space_group": "P-1", "property": "electric field gradients and quadrupole couplings", "method": {"name": "r²SCAN", "program": "dft", "known_error": "These runs use's own PAW data, which differ from the ground state's."}, "notes": ["The gradients are for atoms at rest. Vzz is the tensor's principal value of largest size. A coupling is the size of eQVzz/h, for the isotope's tabulated quadrupole moment Q (Stone, IAEA, INDC(NDS)-0833, 2021). A site's number counts its element's sites in the structure's order.", "Spin–orbit coupling is left out, which can move the gradients at and beside Au and Sn. In our tests it moved some heavy elements' by next to nothing, and Bi's in Bi₂Se₃ by over half.", "The remaining notes are on the crystal's structure and ground state.", "The crystal's structure is within 0.1 Å of space group C2/m."], "caution": "Some of these results are doubtful; see the notes after them.", "structure": {"cell": {"a": 4.207, "b": 5.157, "c": 5.893, "alpha": 72.66, "beta": 90.22, "gamma": 66.34}, "sites": [["Au", "1a", 0, 0, 0], ["Au", "2i", 0.3327, 0.3331, 0.1642], ["Au", "2i", 0.3325, 0.3364, 0.6711], ["Sn", "1b", 0, 0, 0.5]], "relaxed_in": "r²SCAN", "starting_structure": "a calculated one from the Alexandria database"}, "values": {"sites": {"Au1": {"Vzz_1e21_V_per_m2": 7.99, "asymmetry": 0.31, "Vzz_axis": "along c (towards a neighbouring Sn)", "isotope": "197Au", "quadrupole_coupling_size_MHz": 106, "highest_NQR_line_MHz": 53.7}, "Au2": {"Vzz_1e21_V_per_m2": -5.16, "asymmetry": 0.27, "Vzz_axis": "at 41° to its shortest bond (to Au)", "isotope": "197Au", "quadrupole_coupling_size_MHz": 68.2, "highest_NQR_line_MHz": 34.5}, "Au3": {"Vzz_1e21_V_per_m2": 5.63, "asymmetry": 0.73, "Vzz_axis": "at 71° to its shortest bond (to Au)", "isotope": "197Au", "quadrupole_coupling_size_MHz": 74.5, "highest_NQR_line_MHz": 40.4}, "Sn": {"Vzz_1e21_V_per_m2": 3.32, "asymmetry": 0.92}}}, "ground_state": {"method": "r²SCAN", "program": "dft", "energy_above_hull_meV_per_atom": 57, "magnetic_order": "none"}, "notes_on_the_results": {"notes": ["By Löwdin's projections in the DFT code, Au1's d orbitals hold 9.75 electrons, and dxy + dx²−y² − (dxz + dyz)/2 − dz² is +0.05, with z along the axis of Vzz; Au2's d orbitals hold 9.75 electrons, and dxy + dx²−y² − (dxz + dyz)/2 − dz² is −0.02, with z along the axis of Vzz; Au3's d orbitals hold 9.74 electrons, and dxy + dx²−y² − (dxz + dyz)/2 − dz² is +0.02, with z along the axis of Vzz. These counts move charge from anions to cations, so they compare only between sites with like neighbours, and to about 0.03 electron. A positive imbalance makes Vzz more positive, but uneven p orbitals, which aren't counted, often outweigh it.", "The gradient at Au1, Au2 and Au3 is less sure than the known error says. Those of linear gold(I) were 11 to 38% too small, and those of square-planar gold(III) up to 1.9 mm/s off, most of all where the measured one is near zero.", "At Sn, a coarser mesh of k-points may change the gradient by up to a quarter, or by 0.04 × 10²¹ V/m² where it is small.", "Where the asymmetry is near 1, Vzz's sign and axis say little.", "The remaining notes are on the crystal's structure and ground state.", "Another structure of this formula, a measured one (COD 1510571) in space group R32, lies 19 meV per atom below the crystal."]}, "run_times": {"this_property": ["r²SCAN single point with electric field gradients (6 atoms, 3,840 k-points): 3.3 min on 16 vCPUs (Intel Xeon).", "r²SCAN single point with electric field gradients on a coarser k-mesh as a check (6 atoms, 1,728 k-points): 34 s on 16 vCPUs (Intel Xeon).", "r²SCAN single point (6 atoms, 910 k-points): 28 s on 16 vCPUs (AMD EPYC).", "Together these used 69 vCPU-minutes."]}}